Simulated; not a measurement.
{"material": "amorphous SiO₂/largely crystalline HfO₂ with an oxide layer of 50% In and 50% Nd", "family": "dipole layers between amorphous silica and largely crystalline hafnia", "design": {"dopant": "Nd", "codopant": "In", "share": 50}, "added_cations_1e14_per_cm2": {"In": 3.63, "Nd": 3.63}, "method": "Learned potentials made this structure. NEP89 quenched the two films, and PET-MAD relaxed them, and then, with every mass set to 25 u, melted the middle of the stack at 5000 K, held it at 3200 K for 4.5 ps, cooled it to 1400 K in 9 ps and then to 100 K, and relaxed it. r²SCAN in our DFT code at 500 eV (PAW, Γ point, dipole correction) then relaxed it for up to 12 steps, towards 0.12 eV/Å. Atoms tagged 0 stayed where the potentials put them, and those tagged 2 moved as one body. The undoped stacks' and crystalline oxides' values were calculated beforehand in our DFT code, with the same PAW files. A threshold shift is the vacuum step of a blank, which is the same stack with a layer of HfO₂, less this stack's. The learned potential is poor for open 4f shells, so it melted La in place of Nd, and only the DFT relaxation tells the two apart. There Nd is trivalent, with its 4f electrons held in the core, so their levels are left out of the gap.", "check_against_measurements": "This method missed its check: for six elements, differences between mean shifts were 0.32 V off, where 0.25 was allowed and predicting no change gives 0.44. That supports a large change's direction, and not its size. The other quantities are unchecked. No measured shift was compared for In. No measured shift was compared for Nd.", "limits": "There is no silicon channel, gate metal or fixed charge, and the layer was put at the interface by hand. The potentials have no explicit long-range electrostatics. PET-MAD's energies favour large dipoles more than r²SCAN's do, so it probably exaggerates differences between layers. The slab's free faces can set its gap. The melt's height is fixed by an assumed volume for each oxide, which the added thickness mostly repeats.", "note": "This is one small glass. Its step scatters from glass to glass by 0.6 to 1.2 V, depending on the layer, so only the mean of many is a prediction. A state's shares are as our DFT code divides it among the atoms, and another division would give other shares.", "caution": "Some of these results are doubtful; see the notes after them.", "zero_of_the_shifts": "The blank only adds HfO₂ to HfO₂, which should shift nothing, yet its vacuum step lies 0.26 ± 0.05 V from that of the stack with no layer, for an unknown cause. So the zero of these shifts is unsure by about that much, and those from the blank were mostly more negative than the measured ones.", "threshold_shift_of_all_cells_V": {"mean": -0.443, "standard_error": 0.072, "cells": 127, "mean_from_the_stack_with_no_layer": -0.181}, "r2SCAN": {"vacuum_step_hafnia_less_silica_eV": 0.315, "slab_gap_eV": 3.522, "highest_filled_state_shares": {"Si": 0.0, "O": 0.94, "Hf": 0.03, "In": 0.02, "Nd": 0.01}, "lowest_empty_state_shares": {"Si": 0.08, "O": 0.59, "Hf": 0.08, "In": 0.22, "Nd": 0.03}, "threshold_shift_V": -2.167, "largest_force_left_eV_per_angstrom": 0.113, "dopants": {"In": {"effective_coordination_number": 5.3, "oxygen_bond_angstrom": 2.147, "share_of_its_oxygens_on_Si": 0.26, "share_of_its_oxygens_on_Hf": 0.68}, "Nd": {"effective_coordination_number": 5.61, "oxygen_bond_angstrom": 2.371, "share_of_its_oxygens_on_Si": 0.5, "share_of_its_oxygens_on_Hf": 0.5}}, "Si_O_Si_bridges": 42, "oxygens_on_one_Si": 11, "O_O_bonds": 0}, "structure_from_the_learned_potentials": {"cell_angstrom": [10.5, 10.5, 29.0], "elements": "Si Si Si O O O O O Si O O O O O O O O O Si O Si O O O Si O O O O O Si O Si O O Si Si O Si Si Si O O O Si O O O Si O O Si O Si Si O O O O O O O O Si O O O Si Si O Si Si Hf O O Hf Hf O Hf O O O O O O Hf O Hf O Hf Hf O O Hf Hf O O O O Hf O O Hf O O O O Hf Hf Hf O Hf O O O O O Hf O O O O O Hf O Hf Hf O Hf O O O Hf O Hf O O O O O Hf O O O In O Nd O Nd O In Nd O O In In O O O O O Nd O O", "tags": "10100011001001011011010010101011010110001111011001101101000110010101100012212221222112122222121212221112112111221111212111212122111122222121112111111111111111111111", "positions_angstrom": [[4.729, 8.015, 11.428], [5.356, 6.507, 5.816], [5.484, 1.681, 9.201], [4.18, 5.397, 5.655], [1.628, 4.806, 5.584], [1.114, 8.47, 7.75], [4.363, 2.379, 10.165], [3.078, 2.493, 12.384], [8.049, 5.33, 6.028], [6.78, 2.412, 8.481], [0.259, 2.387, 13.47], [6.089, 2.103, 5.964], [2.906, 4.525, 7.88], [1.771, 2.68, 9.874], [0.042, 10.028, 5.952], [7.759, 3.463, 11.54], [4.853, 3.341, 14.198], [6.75, 5.894, 5.223], [2.48, 5.736, 8.837], [4.598, 9.626, 11.676], [1.043, 8.726, 6.158], [5.316, 7.891, 9.85], [2.514, 9.02, 5.599], [9.442, 9.755, 8.284], [0.341, 2.08, 9.36], [4.476, 9.098, 7.502], [3.35, 7.255, 11.571], [7.927, 3.803, 6.536], [0.311, 10.363, 12.676], [8.487, 1.21, 6.733], [8.963, 4.03, 10.677], [2.389, 0.472, 10.958], [0.017, 8.71, 8.908], [10.114, 4.467, 11.8], [3.513, 2.834, 5.942], [10.164, 0.904, 13.804], [6.65, 8.566, 13.572], [0.571, 7.324, 5.498], [4.574, 1.642, 6.316], [4.758, 7.742, 8.336], [2.923, 2.029, 10.843], [10.367, 0.94, 10.402], [6.171, 0.59, 10.204], [5.498, 1.418, 12.702], [0.358, 5.767, 5.937], [9.67, 3.143, 9.488], [0.719, 9.023, 10.373], [5.62, 6.753, 7.399], [9.351, 6.058, 8.462], [1.354, 4.823, 13.603], [8.655, 5.284, 9.693], [4.083, 9.208, 5.922], [1.524, 5.637, 10.021], [0.006, 4.001, 13.337], [9.804, 0.37, 7.156], [9.72, 7.394, 9.257], [4.896, 7.964, 5.197], [0.142, 5.61, 7.558], [4.504, 1.344, 7.92], [7.053, 9.777, 12.477], [9.349, 4.483, 14.406], [0.369, 1.413, 7.86], [4.37, 0.25, 5.498], [4.148, 2.029, 13.55], [9.456, 5.36, 5.201], [5.785, 7.536, 12.611], [3.315, 7.041, 8.503], [0.868, 10.455, 11.166], [5.866, 0.13, 11.752], [8.207, 6.273, 7.348], [3.06, 4.377, 6.256], [7.349, 2.369, 6.945], [6.483, 7.678, 18.643], [9.92, 5.235, 23.747], [6.424, 8.042, 23.802], [8.208, 10.205, 19.694], [1.174, 9.193, 23.371], [9.922, 10.485, 23.748], [8.171, 3.942, 23.376], [1.249, 7.597, 14.275], [1.172, 7.723, 21.981], [1.17, 5.199, 21.789], [2.921, 5.235, 23.742], [6.457, 3.83, 19.88], [8.426, 1.025, 18.102], [2.922, 1.359, 22.272], [1.161, 1.329, 18.205], [8.174, 9.192, 23.375], [6.419, 2.792, 23.803], [6.421, 1.356, 22.278], [1.171, 3.943, 23.37], [8.169, 2.472, 21.989], [8.233, 3.532, 18.061], [2.923, 6.609, 22.272], [8.167, 4.954, 19.65], [4.68, 10.448, 21.79], [2.872, 9.042, 19.371], [2.923, 8.045, 23.798], [4.677, 5.199, 21.791], [4.672, 3.943, 23.373], [2.933, 3.835, 19.602], [2.993, 6.293, 20.138], [1.159, 10.241, 19.552], [8.173, 7.722, 21.986], [7.997, 6.299, 17.998], [9.9, 3.84, 20.066], [8.171, 5.196, 21.792], [3.251, 7.561, 17.869], [0.96, 8.87, 15.744], [2.832, 2.536, 18.064], [4.674, 7.723, 21.984], [9.92, 1.357, 22.275], [0.609, 9.249, 17.736], [9.92, 1.124, 20.167], [7.945, 7.876, 14.264], [6.52, 6.349, 20.195], [8.171, 10.447, 21.793], [6.547, 2.349, 18.234], [6.421, 5.233, 23.75], [2.928, 1.006, 20.163], [4.935, 3.627, 17.904], [2.842, 3.42, 16.31], [1.17, 10.448, 21.788], [9.945, 2.476, 18.634], [9.925, 8.044, 23.798], [4.55, 10.268, 19.6], [4.676, 9.193, 23.373], [1.17, 2.472, 21.981], [1.223, 5.161, 19.653], [4.893, 6.385, 18.262], [6.349, 1.119, 19.865], [9.923, 6.322, 20.045], [6.423, 6.606, 22.276], [4.672, 2.474, 21.983], [9.921, 6.608, 22.274], [6.422, 10.483, 23.751], [2.923, 10.486, 23.741], [4.22, 0.988, 17.933], [2.92, 2.795, 23.796], [8.006, 8.918, 17.993], [4.713, 4.932, 19.684], [0.065, 0.098, 15.175], [9.922, 2.794, 23.8], [9.895, 9.13, 19.959], [8.264, 6.232, 15.604], [9.984, 7.284, 16.249], [8.004, 10.297, 16.008], [0.842, 3.903, 17.987], [7.217, 3.161, 13.779], [3.386, 6.207, 16.22], [4.525, 10.376, 16.077], [1.277, 6.77, 12.189], [6.68, 4.954, 15.368], [2.869, 8.951, 16.338], [9.863, 7.651, 18.376], [4.674, 4.568, 15.965], [6.379, 1.363, 16.387], [5.028, 8.946, 17.85], [5.95, 9.319, 14.857], [1.42, 6.566, 18.111], [6.405, 9.102, 20.044], [1.338, 5.27, 15.958], [8.58, 1.144, 14.027], [3.589, 0.937, 14.562]]}, "structure_after_r2SCAN": {"cell_angstrom": [10.5, 10.5, 29.0], "elements": "Si Si Si O O O O O Si O O O O O O O O O Si O Si O O O Si O O O O O Si O Si O O Si Si O Si Si Si O O O Si O O O Si O O Si O Si Si O O O O O O O O Si O O O Si Si O Si Si Hf O O Hf Hf O Hf O O O O O O Hf O Hf O Hf Hf O O Hf Hf O O O O Hf O O Hf O O O O Hf Hf Hf O Hf O O O O O Hf O O O O O Hf O Hf Hf O Hf O O O Hf O Hf O O O O O Hf O O O In O Nd O Nd O In Nd O O In In O O O O O Nd O O", "tags": "10100011001001011011010010101011010110001111011001101101000110010101100012212221222112122222121212221112112111221111212111212122111122222121112111111111111111111111", "positions_angstrom": [[4.807, 7.899, 11.367], [5.356, 6.507, 5.816], [5.484, 1.705, 9.17], [4.18, 5.397, 5.655], [1.628, 4.806, 5.584], [1.114, 8.47, 7.75], [4.422, 2.549, 10.062], [3.125, 2.489, 12.242], [8.049, 5.33, 6.028], [6.78, 2.412, 8.481], [0.513, 2.4, 13.276], [6.089, 2.103, 5.964], [2.906, 4.525, 7.88], [1.77, 2.76, 9.801], [0.042, 10.028, 5.952], [7.699, 3.386, 11.424], [5.038, 3.393, 13.849], [6.75, 5.894, 5.223], [2.499, 5.732, 8.836], [4.606, 9.495, 11.689], [1.043, 8.726, 6.158], [5.398, 7.88, 9.799], [2.514, 9.02, 5.599], [9.442, 9.755, 8.284], [0.347, 2.103, 9.338], [4.476, 9.098, 7.502], [3.47, 7.062, 11.404], [7.927, 3.803, 6.536], [0.714, 10.353, 12.579], [8.487, 1.21, 6.733], [8.897, 3.967, 10.592], [2.576, 0.509, 10.649], [0.017, 8.71, 8.908], [10.095, 4.392, 11.64], [3.513, 2.834, 5.942], [10.407, 0.928, 13.562], [6.866, 8.488, 13.304], [0.571, 7.324, 5.498], [4.574, 1.642, 6.316], [4.758, 7.742, 8.336], [2.986, 2.114, 10.69], [10.497, 0.938, 10.401], [6.047, 0.496, 10.073], [5.565, 1.325, 12.548], [0.358, 5.767, 5.937], [9.597, 3.068, 9.402], [0.836, 9.01, 10.305], [5.62, 6.753, 7.399], [9.351, 6.058, 8.462], [1.452, 4.878, 13.268], [8.627, 5.254, 9.641], [4.083, 9.208, 5.922], [1.453, 5.612, 9.929], [0.135, 3.979, 13.124], [9.804, 0.37, 7.156], [9.724, 7.394, 9.27], [4.896, 7.964, 5.197], [0.142, 5.61, 7.558], [4.504, 1.344, 7.92], [7.145, 9.673, 12.16], [9.543, 4.394, 14.266], [0.369, 1.413, 7.86], [4.37, 0.25, 5.498], [4.267, 2.068, 13.351], [9.456, 5.36, 5.201], [5.914, 7.425, 12.486], [3.315, 7.041, 8.503], [1.101, 10.46, 11.027], [5.867, 0.021, 11.623], [8.207, 6.273, 7.348], [3.06, 4.377, 6.256], [7.349, 2.369, 6.945], [6.81, 7.696, 18.14], [10.272, 5.255, 23.2], [6.775, 8.062, 23.255], [8.55, 10.217, 19.171], [1.525, 9.213, 22.824], [10.274, 10.505, 23.201], [8.522, 3.962, 22.828], [1.587, 7.635, 13.966], [1.524, 7.743, 21.433], [1.522, 5.218, 21.242], [3.272, 5.255, 23.195], [6.804, 3.819, 19.342], [8.729, 1.038, 17.565], [3.274, 1.379, 21.725], [1.519, 1.364, 17.669], [8.525, 9.212, 22.828], [6.77, 2.812, 23.256], [6.772, 1.376, 21.73], [1.523, 3.963, 22.823], [8.521, 2.491, 21.442], [8.571, 3.56, 17.522], [3.274, 6.629, 21.725], [8.507, 4.942, 19.131], [5.032, 10.468, 21.243], [3.2, 9.091, 18.917], [3.274, 8.065, 23.251], [5.029, 5.219, 21.244], [5.024, 3.963, 22.826], [3.243, 3.867, 19.045], [3.364, 6.337, 19.545], [1.492, 10.286, 19.052], [8.524, 7.742, 21.439], [8.319, 6.3, 17.497], [10.243, 3.824, 19.537], [8.522, 5.216, 21.245], [3.553, 7.529, 17.508], [1.238, 8.941, 15.367], [3.192, 2.553, 17.517], [5.026, 7.743, 21.437], [10.271, 1.377, 21.728], [0.923, 9.258, 17.325], [10.261, 1.141, 19.606], [8.212, 7.851, 13.918], [6.854, 6.341, 19.656], [8.523, 10.466, 21.246], [6.878, 2.383, 17.706], [6.773, 5.253, 23.202], [3.294, 1.06, 19.61], [5.249, 3.641, 17.403], [3.116, 3.551, 15.841], [1.522, 10.468, 21.241], [10.277, 2.49, 18.07], [10.276, 8.064, 23.251], [4.902, 10.297, 19.105], [5.027, 9.213, 22.826], [1.521, 2.492, 21.434], [1.532, 5.139, 19.123], [5.254, 6.368, 17.718], [6.697, 1.126, 19.334], [10.239, 6.314, 19.532], [6.775, 6.626, 21.729], [5.024, 2.493, 21.436], [10.273, 6.628, 21.727], [6.774, 10.503, 23.204], [3.275, 10.505, 23.194], [4.671, 1.04, 17.41], [3.271, 2.815, 23.249], [8.327, 8.926, 17.46], [5.06, 4.931, 19.152], [0.192, 0.169, 14.981], [10.274, 2.814, 23.253], [10.21, 9.137, 19.487], [8.558, 6.193, 15.259], [10.313, 7.269, 15.808], [8.261, 10.348, 15.559], [1.102, 3.967, 17.437], [7.348, 3.044, 13.7], [3.635, 6.325, 15.778], [4.733, 10.286, 15.668], [1.359, 6.793, 11.978], [6.914, 5.003, 14.976], [3.121, 8.975, 15.972], [10.173, 7.663, 17.915], [4.928, 4.725, 15.543], [6.823, 1.616, 15.74], [5.325, 8.946, 17.41], [6.241, 9.301, 14.59], [1.695, 6.602, 17.652], [6.766, 9.098, 19.546], [1.618, 5.383, 15.558], [8.812, 1.08, 13.568], [3.69, 1.009, 14.391]]}, "notes_on_the_results": {"known_limit": "Where our DFT code holds a lanthanide's 4f shell in the core, it uses pslibrary's PAW files with an added f projector. That projector was set by agreement with VASP, so a repeat in VASP isn't wholly independent. "}, "run_times": ["melt and quench of 2 cells with the learned potential PET-MAD, 64 runs (164 atoms): 2,757 to 4,960 s each on 4 vCPUs (AMD EPYC, Intel Xeon).", "r²SCAN relaxation in our DFT code, 127 runs (164 atoms): 118 to 1,465 s each on 16 vCPUs (AMD EPYC, Intel Xeon).", "HSE06 single point in our DFT code, 4 runs (164 atoms): 840 to 1,235 s each on 16 vCPUs (Intel Xeon)."]}